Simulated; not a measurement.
{"formula": "La6FeNiIn2", "space_group": "I4mm", "property": "Mössbauer parameters", "of": {"nucleus": "57Fe"}, "method": {"name": "r²SCAN", "program": "dft", "known_error": "In our tests its isomer shifts missed 37 measured ones by 0.07 mm/s on average, and its splittings were typically a quarter off, but far more in FeSi, FeP and FeSe and where d orbitals are nearly degenerate."}, "notes": ["The parameters are for atoms at rest. Velocities are for the γ ray of 14.41 keV. The splitting has the sign of eQVzz, for the excited level's tabulated quadrupole moment Q of +160 mb (Stone, IAEA, INDC(NDS)-0833, 2021).", "The isomer shift is against α-iron, at room temperature, from the density at the nucleus by a straight line that is fitted to the measured shifts of 37 sites.", "Spin–orbit coupling is left out, which can move the gradients at and beside In. In our tests it moved some heavy elements' by next to nothing, and Bi's in Bi₂Se₃ by over half.", "The remaining notes are on the crystal's structure and ground state.", "r²SCAN puts the magnetic metals Cr, Fe and Co too low in energy beside many of their compounds, so one that has been made can seem unstable, most of all where that element is among its competing phases."], "values": {"sites": {"Fe": {"isomer_shift_mm_per_s": -0.41, "quadrupole_splitting_mm_per_s": 0.39, "Vzz_1e21_V_per_m2": 2.37, "asymmetry": 0, "Vzz_axis": "along c (towards a neighbouring La)"}}}, "structure": {"cell": {"a": 7.527, "c": 10.649}, "sites": [["La", "2a", 0, 0, 0], ["La", "2a", 0, 0, 0.4847], ["La", "8c", 0.2474, 0.2474, 0.2397], ["Fe", "2a", 0, 0, 0.2186], ["Ni", "2a", 0, 0, 0.7421], ["In", "4b", 0, 0.5, 0.4876]], "relaxed_in": "r²SCAN", "starting_structure": "a calculated one from the Alexandria database"}, "ground_state": {"method": "r²SCAN", "program": "dft", "energy_above_hull_meV_per_atom": 124, "magnetic_order": "none"}, "notes_on_the_results": {"notes": ["By Löwdin's projections, Fe's d orbitals hold 7.13 electrons, and dxy + dx²−y² − (dxz + dyz)/2 − dz² is +0.05, with z along the axis of Vzz. These counts move charge from anions to cations, so they compare only between sites with like neighbours, and to about 0.03 electron. A positive imbalance makes Vzz more positive, but uneven p orbitals, which aren't counted, often outweigh it."]}, "run_times": {"this_property": ["r²SCAN single point with electric field gradients, 2 runs (10 atoms): 22 s (600 k-points) and 35 s (11×11×11 k-mesh) on 16 vCPUs.", "r²SCAN single point (10 atoms, 7×7×7 k-mesh): 53 s on 4 vCPUs (AMD EPYC).", "Together these used 19 vCPU-minutes."]}}